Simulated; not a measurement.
{"formula": "Mg2ZrFe9", "space_group": "R-3m", "property": "electric field gradients and quadrupole couplings", "method": {"name": "r²SCAN", "program": "dft", "known_error": "In our tests on 74 crystals, none a known magnet or with a U, 83 quadrupole couplings lay typically 10% from the measured ones, but small ones can be far off, and in four salts with nearly degenerate d orbitals Fe's Mössbauer splittings were mostly 1.6 to 3 times too large."}, "notes": ["The gradients are for atoms at rest. Vzz is the tensor's principal value of largest size. A coupling is the size of eQVzz/h, for the isotope's tabulated quadrupole moment Q (Stone, IAEA, INDC(NDS)-0833, 2021). A site's number counts its element's sites in the structure's order.", "At Zr, Fe1, Fe2 and Fe3, a coarser mesh of k-points may change the gradient by up to a quarter, or by 0.04 × 10²¹ V/m² where it is small.", "The gradients are those of the magnetic state, whose order, uneven filling of the orbitals or slight distortion can give a site a gradient or an asymmetry that the structure's symmetry forbids. Where it makes a site's atoms differ, the largest is given. An NQR line leaves out the hyperfine field of that order, which would split it.", "The remaining notes are on the crystal's structure and ground state.", "r²SCAN puts the magnetic metals Cr, Fe and Co too low in energy beside many of their compounds, so one that has been made can seem unstable, most of all where that element is among its competing phases.", "r²SCAN can give a metal moments that are too large, or that the real one lacks, and can choose the wrong order."], "values": {"sites": {"Mg": {"Vzz_1e21_V_per_m2": 0.31, "asymmetry": 0.0, "Vzz_axis": "along c", "isotope": "25Mg", "quadrupole_coupling_size_MHz": 1.48, "highest_NQR_line_MHz": 0.445}, "Zr": {"Vzz_1e21_V_per_m2": 9.0, "asymmetry": 0.0, "isotope": "91Zr", "quadrupole_coupling_size_MHz": 38.3, "highest_NQR_line_MHz": 11.5}, "Fe1": {"Vzz_1e21_V_per_m2": -8.91, "asymmetry": 0.0}, "Fe2": {"Vzz_1e21_V_per_m2": -7.26, "asymmetry": 0.0}, "Fe3": {"Vzz_1e21_V_per_m2": -7.9, "asymmetry": 0.41}}}, "structure": {"cell": {"a": 4.949, "c": 23.915}, "sites": [["Mg", "6c", 0, 0, 0.1435], ["Zr", "3a", 0, 0, 0], ["Fe", "3b", 0, 0, 0.5], ["Fe", "6c", 0, 0, 0.333], ["Fe", "18h", 0.1669, 0.8331, 0.2497]], "relaxed_in": "r²SCAN", "starting_structure": "a calculated one from the Alexandria database"}, "ground_state": {"method": "r²SCAN", "program": "dft", "energy_above_hull_meV_per_atom": 127, "magnetic_order": "ferrimagnetic"}, "run_times": {"this_property": ["r²SCAN single point with electric field gradients, 2 runs (12 atoms, spin-polarised): 18 s (500 k-points) and 66 s (1,323 k-points) on 16 vCPUs (Intel Xeon)."]}}